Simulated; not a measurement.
{"formula": "Cs3Y3ZrS8", "space_group": "R-3m", "property": "refractive index and optical absorption", "method": {"name": "r²SCAN+rVV10 by independent particles, moved to HSE06's gap, without excitons, local fields, phonons or spin–orbit coupling", "program": "dft", "known_error": "In our tests on 54 crystals with direct gaps over 1.2 eV, it missed the refractive index measured below the gap by 3% on average, while Abbe numbers were about a quarter too high, and absorption near the edge was often only half the measured."}, "notes": ["The onsets share the error of HSE06's gap. In our tests on 150 semiconductors to which it gave 1 to 4 eV, HSE06 missed the measured gap by 0.3 eV on average, and was up to about 1 eV too narrow in ionic ones.", "The remaining notes are on the crystal's structure and ground state.", "The gap in r²SCAN+rVV10 is typically 20 to 30% too narrow, by our tests."], "structure": {"cell": {"a": 7.923, "c": 24.435}, "sites": [["Cs", "9d", 0.5, 0, 0.5], ["Y", "9e", 0.5, 0, 0], ["Zr", "3a", 0, 0, 0], ["S", "6c", 0, 0, 0.2727], ["S", "18h", 0.1584, 0.8416, 0.0589]], "relaxed_in": "r²SCAN+rVV10", "starting_structure": "a calculated one from the Alexandria database"}, "values": {"refractive_index_at_long_wavelengths": 2.2, "electronic_permittivity": 4.84, "refractive_index_at_589_nm": 2.33, "refractive_index_at_589_nm_by_polarisation": {"across c": 2.37, "along c": 2.24}, "birefringence_at_long_wavelengths": 0.101, "birefringence_at_589_nm": 0.137, "abbe_number": null, "onset_of_direct_absorption_at_1_per_μm_eV": 3.08, "onset_above_band_gap_eV": 0.38, "onset_of_direct_absorption_at_10_per_μm_eV": 3.52, "direct_absorption_at_589_nm_per_μm": 0, "efficiency_of_an_ideal_solar_cell_0.5_μm_thick_by_direct_absorption_percent": 3.5}, "ground_state": {"method": "r²SCAN+rVV10", "program": "dft", "energy_above_hull_meV_per_atom": 4, "magnetic_order": "none"}, "notes_on_the_results": {"notes": ["Every transition is moved up by 0.59 eV, which makes the least direct gap 2.70 eV, as in HSE06. That is also its band gap.", "The transition across r²SCAN+rVV10's least direct gap, at Γ, is weak: its Kane energy 2|p|²/m is 0.01 eV, as a mean over polarisations (0.02 across c and 0.00 along c). That is summed over the 2 transitions within about 0.03 eV of the lowest. The first transition at that point whose mean Kane energy is 1 eV or more lies 0.68 eV higher.", "Direct absorption that is under 1 per μm, but can still matter in a thick piece, begins at the least direct gap of 2.70 eV.", "Some polarisation reaches 1 per μm at 3.05 eV, and at 3.31 eV all of them do, a spread of 0.26 eV. By axis, it is first reached at 3.05 eV across c and 3.31 eV along c.", "Up to 10 eV, the mean ε₂, smoothed by 0.1 eV, has peaks of 5.0 at 4.1 eV and 6.9 at 7.7 eV.", "The mean index rises by 0.1166 from 656 to 486 nm, for an Abbe number of 11.4, which doesn't count, since the crystal absorbs at or near those wavelengths.", "Sunlight (AM1.5G) offers 4.0 mA/cm² above the band gap of 2.70 eV, of which a film 500 nm thick on a mirror, with no reflection at its front, absorbs 1.6. With only the radiative loss of a perfect absorber with that gap, a film's efficiency would be 3.5%."]}, "run_times": {"this_property": ["HSE06 single point with band energies (15 atoms, 25 k-points, bands at 3 k-points): 29 s on 16 vCPUs (Intel Xeon).", "r²SCAN+rVV10 single point with independent-particle optics (15 atoms, 50 k-points, 158 bands, k·p interpolation between the k-points): 95 s on 4 vCPUs (Intel Xeon).", "r²SCAN+rVV10 single point with independent-particle optics (15 atoms, 50 k-points, 1 k-point for the optics, 49 empty bands): 63 s on 4 vCPUs (Intel Xeon).", "Together these used 18 vCPU-minutes."]}}